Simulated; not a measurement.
{"material": "amorphous Ge₂₈Sb₁₉Se₂₇Te₂₆", "nominal_atomic_percent": {"Ge": 28.0, "Sb": 19.0, "Se": 27.0, "Te": 26.0}, "how_its_cells_were_made": "A learned potential (a NEP) cooled 6 melts of about 100 atoms (starting temperature 1200 K) at 0.7 to 2.1 K/ps, under 0.3 GPa, and another, PET-MAD, annealed them. VASP, in r²SCAN+rVV10 without spin, then relaxed each glass's atoms and volume at 0 K. The melts were cooled under a load, which was chosen to bring six trial glasses near their measured densities. So fast a quench leaves more disorder than a real glass has, and the composition may really crystallise or unmix.", "cell": "Number 4 of 6. One cell's values scatter about the glass's.", "atoms_in_the_cell": {"Ge": 29, "Sb": 20, "Se": 28, "Te": 27}, "structure": {"method": "A learned potential's quench, last relaxed in r²SCAN+rVV10 by our DFT code.", "cubic_cell_side_angstrom": 14.88, "positions_angstrom": {"Ge": [[12.95, 1.61, 4.27], [1.4, 4.67, 11.3], [2.14, 5.22, 13.81], [6.52, 3.14, 11.31], [9.22, 5.16, 11.38], [12.25, 8.62, 1.56], [10.67, 6.38, 13.0], [12.54, 12.6, 12.49], [5.73, 3.72, 0.52], [10.05, 8.04, 2.39], [5.15, 3.78, 2.95], [12.55, 1.22, 13.23], [12.02, 4.7, 4.55], [11.64, 9.63, 14.33], [9.3, 2.9, 14.49], [9.61, 5.73, 1.76], [8.1, 11.64, 4.23], [9.21, 11.38, 8.65], [10.32, 12.16, 5.15], [7.82, 9.21, 2.0], [13.26, 9.0, 12.53], [12.93, 12.72, 1.68], [14.68, 0.3, 14.14], [13.03, 10.47, 2.95], [0.03, 1.34, 5.83], [4.91, 7.7, 4.66], [14.5, 3.04, 10.56], [4.68, 10.78, 14.64], [0.75, 8.85, 0.48]], "Sb": [[3.95, 5.65, 7.3], [10.93, 12.15, 14.6], [2.35, 11.4, 3.19], [6.74, 0.01, 2.47], [3.41, 7.43, 9.62], [2.22, 10.96, 11.87], [6.32, 12.08, 11.03], [10.25, 7.86, 5.03], [2.39, 1.97, 1.14], [2.69, 3.24, 3.73], [1.15, 5.48, 2.65], [6.56, 8.46, 9.25], [6.68, 0.28, 8.23], [3.46, 1.04, 10.27], [1.49, 13.15, 7.38], [13.78, 4.43, 8.26], [4.21, 14.31, 13.72], [9.41, 8.22, 10.03], [1.17, 9.42, 6.77], [0.59, 0.55, 10.55]], "Se": [[7.03, 14.6, 10.76], [14.72, 12.9, 13.46], [12.53, 6.92, 11.62], [12.77, 6.82, 5.18], [7.63, 9.35, 4.57], [6.65, 2.16, 3.91], [10.97, 1.0, 0.05], [13.0, 3.41, 12.42], [0.29, 0.42, 1.61], [4.13, 3.87, 13.62], [4.05, 0.49, 7.84], [14.46, 11.44, 7.06], [1.65, 1.35, 13.06], [2.67, 6.81, 5.3], [9.64, 8.41, 13.69], [2.84, 9.86, 9.03], [0.7, 8.5, 12.85], [9.76, 4.43, 3.79], [13.9, 7.06, 0.84], [8.56, 11.62, 1.92], [3.62, 13.1, 11.08], [9.22, 2.84, 11.93], [6.2, 5.76, 3.73], [13.57, 3.75, 3.04], [2.63, 11.99, 14.43], [0.6, 4.06, 0.41], [11.76, 10.13, 5.1], [10.49, 9.46, 8.05]], "Te": [[11.84, 14.72, 11.15], [6.72, 11.06, 7.89], [13.17, 10.84, 10.69], [0.66, 6.66, 9.71], [7.12, 3.01, 8.65], [11.77, 2.87, 6.46], [6.55, 12.58, 13.99], [14.04, 0.01, 7.91], [6.66, 1.44, 14.5], [1.15, 3.46, 6.93], [7.54, 5.61, 0.07], [9.2, 11.35, 11.23], [3.37, 10.98, 5.81], [1.8, 14.49, 4.93], [6.72, 5.9, 11.46], [3.67, 3.98, 10.15], [9.99, 5.59, 8.94], [11.42, 4.79, 0.09], [4.04, 14.31, 1.87], [4.65, 9.91, 2.25], [10.36, 13.36, 7.47], [6.59, 6.83, 6.95], [0.44, 9.31, 3.72], [2.9, 7.1, 0.67], [11.41, 13.9, 3.58], [6.26, 13.27, 4.93], [4.45, 9.17, 12.62]]}}, "density": {"method": "The volume that VASP's r²SCAN+rVV10 gave after the learned potential's quench.", "known_error": "It was about 4% under the measured density in 32 chalcogenide glasses and films.", "g_per_cm3": 5.14}, "thermal_conductivity": {"method": "Calculated by the harmonic theory of Allen and Feldman, in r²SCAN+rVV10 without spin, by our plane-wave PAW DFT code. That relaxed the cell's atoms again at its volume, to 0.003 eV/Å, and found its force constants by perturbation theory, at 300 eV and Γ. They were interpolated to 4×4×4 wavevectors, with the long-ranged forces of the Born charges. A mode's diffusivity sums its couplings to the others by the heat flux, and we gave that sum's delta function a Gaussian's standard deviation of 0.33 meV, which is four spacings of the lower half of the modes. The modes have Bose–Einstein statistics, and the structure is frozen at every temperature. Anharmonicity, the long free paths of sound waves, any electrons' heat and a film's interfaces are left out.", "known_error": "It usually reads low, and it failed its check on changes. For about 35 chalcogenide glasses and films at room temperature, it gave a median of about 0.75 of the measured value, and 0.6 to 1.15 for eight in ten. Most bulk selenides read about 0.7, as did Ge₂Sb₂Te₅, the best-measured film, while one laboratory's films and two Te-rich glasses mostly read high. It followed the changes among bulk Ge–Ga–Se glasses, but among like tellurides it did worse than assuming none. Other temperatures are unchecked, and many such glasses soften or crystallise below 600 K.", "at_300_k_w_per_m_k": 0.148, "along_x_y_and_z_at_300_k_w_per_m_k": [0.131, 0.167, 0.146], "by_temperature_w_per_m_k": {"100 K": 0.136, "150 K": 0.143, "200 K": 0.146, "250 K": 0.147, "300 K": 0.148, "400 K": 0.149, "500 K": 0.149, "600 K": 0.149}}, "dielectric_response": {"method": "Perturbation theory in r²SCAN+rVV10 by our DFT code, on one shifted k-point, with the ions' part from the harmonic modes at Γ. One soft mode can dominate that part in a cell.", "known_error": "These weren't checked against measurements, and defect levels in a quenched cell's gap can inflate them. In 99 chalcogenide cells the electronic constant was a median 6% above that of a method in VASP, and the static one 9%. In this cell, the program warned that the k-points may be too few for this response.", "electronic_dielectric_constant": 13.3, "static_dielectric_constant": 27.6, "mean_born_charges_e": {"Ge": 1.79, "Sb": 2.69, "Se": -2.2, "Te": -1.63}}, "notes_on_the_results": {"remarks": ["1 of the 6 melts showed Bragg peaks at first, and ended amorphous only when cooled again, faster."]}, "run_times": ["r²SCAN+rVV10 relaxation, perturbation theory with a field and Allen–Feldman sums in our DFT code (104 atoms): 3,027 s on 16 vCPUs (AMD EPYC)."]}